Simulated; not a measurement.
{"formula": "LaRh6Sn3Si", "space_group": "P-6m2", "property": "electric field gradients and quadrupole couplings", "method": {"name": "r²SCAN", "program": "dft", "known_error": "In our tests on 74 crystals, 83 quadrupole couplings of various elements lay typically 10% from the measured ones, and within 25% four times in five, though small ones can be far off."}, "notes": ["The gradients are for atoms at rest. Vzz is the tensor's principal value of largest size. A coupling is the size of eQVzz/h, for the isotope's tabulated quadrupole moment Q (Stone, IAEA, INDC(NDS)-0833, 2021). A site's number counts its element's sites in the structure's order.", "Spin–orbit coupling is left out, which can move the gradients at and beside Sn. In our tests it moved some heavy elements' by next to nothing, and Bi's in Bi₂Se₃ by over half."], "caution": "Some of these results are doubtful; see the notes after them.", "structure": {"cell": {"a": 7.463, "c": 3.976}, "sites": [["La", "1a", 0, 0, 0], ["Rh", "3j", 0.5205, 0.4795, 0], ["Rh", "3k", 0.2106, 0.7894, 0.5], ["Sn", "3k", 0.8028, 0.1972, 0.5], ["Si", "1c", "1/3", "2/3", 0]], "relaxed_in": "r²SCAN", "starting_structure": "a guess, made by putting other elements into another crystal's structure, and relaxing or resizing it with learned potentials"}, "values": {"sites": {"La": {"Vzz_1e21_V_per_m2": -4.25, "asymmetry": 0.0, "Vzz_axis": "along c", "isotope": "139La", "quadrupole_coupling_size_MHz": 21.2, "highest_NQR_line_MHz": 4.53}, "Rh1": {"Vzz_1e21_V_per_m2": 2.61, "asymmetry": 0.47}, "Rh2": {"Vzz_1e21_V_per_m2": -4.36, "asymmetry": 0.54}, "Sn": {"Vzz_1e21_V_per_m2": 12.0, "asymmetry": 0.56}, "Si": {"Vzz_1e21_V_per_m2": 0.96, "asymmetry": 0.0}}}, "ground_state": {"method": "r²SCAN", "program": "dft", "energy_above_hull_meV_per_atom": 0, "magnetic_order": "none"}, "notes_on_the_results": {"notes": ["At Rh1, Rh2, Sn and Si, a coarser mesh of k-points may change the gradient by up to a quarter, or by 0.04 × 10²¹ V/m² where it is small."]}, "run_times": {"this_property": ["r²SCAN single point with electric field gradients (11 atoms, 1,296 k-points): 12 s on 16 vCPUs (AMD EPYC).", "r²SCAN single point with electric field gradients (11 atoms, 637 k-points): 55 s on 4 vCPUs (AMD EPYC).", "Together these used 6.9 vCPU-minutes."]}}